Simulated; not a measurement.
{"formula": "Ti3IrN", "space_group": "Imma", "property": "plasma frequency and Fermi velocity", "method": {"name": "r²SCAN", "program": "The DFT code and BoltzTraP2 26.3.1", "known_error": "In our tests on 28 metals, its plasma frequencies missed the measured ones by 13% in the median and were mostly too high, most of all in the magnets Fe and FeSn, at 1.7 and 2.6 times the measured."}, "notes": ["BoltzTraP2 interpolated the bands from 244 irreducible k-points. The sums over the Fermi surface are at 300 K, without spin–orbit coupling. The plasma frequency is Drude's, unscreened. All electrons are taken to have one mean free path λ, which isn't calculated. Correlations that make electrons heavier are left out."], "structure": {"cell": {"a": 5.773, "b": 8.095, "c": 5.809}, "sites": [["Ti", "4e", 0, 0.25, 0.0791], ["Ti", "8g", 0.25, 0.5452, 0.25], ["Ir", "4e", 0, 0.25, 0.5066], ["N", "4a", 0, 0, 0]], "relaxed_in": "r²SCAN", "starting_structure": "a calculated one from the Alexandria database"}, "values": {"plasma_frequency_eV": 3.13, "rms_fermi_velocity_1e5_m_per_s": 3.84, "resistivity_times_mean_free_path_1e-16_ohm_m2": 20.7, "lowest_plasma_frequency_eV": 2.82, "highest_plasma_frequency_eV": 3.35, "resistivity_times_mean_free_path_along_best_axis_1e-16_ohm_m2": 17.8, "resistivity_times_mean_free_path_along_worst_axis_1e-16_ohm_m2": 26.0}, "ground_state": {"method": "r²SCAN", "program": "dft", "energy_above_hull_meV_per_atom": 0, "magnetic_order": "none"}, "notes_on_the_results": {"notes": ["The plasma frequency is 3.35 eV along c, 3.19 along b and 2.82 along a, with a root mean square of 3.13. On their own k-mesh, these sums have 0.35 states per eV and atom at the Fermi level.", "The resistivity times λ is 17.8 × 10⁻¹⁶ Ω m² along c, 19.9 along b and 26.0 along a, with a harmonic mean of 20.7."]}, "run_times": {"this_property": ["r²SCAN single point with band energies (10 atoms, 7×7×7 k-mesh, bands at 95 k-points): 20 s on 4 vCPUs (AMD EPYC).", "r²SCAN single point with band energies, 2 runs (10 atoms, 7×7×7 k-mesh): 10 s (bands at 244 k-points) and 14 s (bands at 320 k-points) on 16 vCPUs (AMD EPYC).", "BoltzTraP2, band interpolation and Boltzmann transport, 2 runs (10 atoms, 9 bands): 5 s (95 irreducible k-points) and 6 s (244 irreducible k-points) on 4 vCPUs (AMD EPYC).", "Together these used 8.5 vCPU-minutes."]}}